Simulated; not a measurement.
{"formula": "ZrMoSi", "space_group": "I4/mmm", "property": "relaxed structure and formation energy", "method": {"name": "r²SCAN", "program": "dft", "known_error": "On alloys and other crystals with few anions or none in our tests, it missed measured formation enthalpies by 0.05 eV per atom and volumes by 1.5% on average. Its competing phases and elements may have used any of our builds. Put on one zero, their energies agreed within 0.13 meV per atom in nine of ten, but about one magnetic run in fifty ended in another state."}, "notes": ["A learned potential took the relaxation's first steps, and DFT finished it. No distortion of lower symmetry was looked for, except any that an order of spins or orbitals brings, so the crystal may be unstable against one.", "The hull is built from a list of measured and predicted phases of these elements, in the same method. Most of those were relaxed by a learned potential and then loosely by DFT, which in a few left the potential's cell as it was.", "In our tests the cohesive energies of 22 transition metals missed by 0.4 eV per atom on average, and a compound carries its elements' errors in proportion.", "The states at the Fermi level are averaged over about 0.1 eV.", "The formation energy is relative to ω-Zr (lower in r²SCAN than its usual form), bcc Mo and diamond Si."], "structure": {"cell": {"a": 3.785, "c": 14.375}, "sites": [["Zr", "4e", 0, 0, 0.1741], ["Mo", "4c", 0, 0.5, 0], ["Si", "4e", 0, 0, 0.3692]], "relaxed_in": "r²SCAN", "before_relaxation": {"source": "a calculated one from the Alexandria database", "space_group": "Immm", "cell": {"a": 3.728, "b": 3.883, "c": 14.365}, "sites": [["Zr", "4i", 0, 0, 0.1741], ["Mo", "2b", 0, 0.5, 0.5], ["Mo", "2d", 0.5, 0, 0.5], ["Si", "4i", 0, 0, 0.3693]]}}, "values": {"formation_energy_eV_per_atom": -0.677, "energy_above_hull_meV_per_atom": 86, "cohesive_energy_eV_per_atom": 6.01, "band_gap_eV": 0.0, "states_at_fermi_level_per_eV_per_atom": 0.47, "unenhanced_sommerfeld_coefficient_mJ_per_K2_per_mol_of_atoms": 1.11, "density_g_per_cm3": 6.94, "volume_Å3_per_atom": 17.16, "magnetic_order": "none", "dimensions_of_bonding": 3, "is_polar": false, "nearest_neighbours_Å": {"Mo–Si": 2.67, "Zr–Si": 2.75}, "neighbours": {"Zr": "5 Si (4 at 2.75 and 1 at 2.81 Å), 4 Mo at 3.14 Å and 4 Zr at 3.45 Å", "Mo": "4 Si at 2.67 Å, 4 Mo at 2.68 Å and 4 Zr at 3.14 Å [cuboctahedron]", "Si": "4 Mo at 2.67 Å and 5 Zr (4 at 2.75 and 1 at 2.81 Å)"}, "shortest_distances_of_other_pairs_Å": {"Si–Si": 3.76}, "lowest_mixture_of_other_formulas": [{"formula": "Zr2MoSi2", "space_group": "P4/mbm", "share_of_atoms": 0.833, "formation_energy_eV_per_atom": -0.842, "structure_is_from": "Alexandria"}, {"formula": "Mo", "share_of_atoms": 0.167}], "energy_above_that_mixture_meV_per_atom": 25}, "notes_on_the_results": {"notes": ["The crystal's relaxation began in space group Immm with 6 atoms in the primitive cell, and ended within 0.03 Å of the higher symmetry of space group I4/mmm.", "The crystal lies 86 meV per atom above another structure of this formula, one from the Materials Project in space group Pnma. That structure has a formation energy of −0.762 eV per atom and 16.9 Å³ per atom, and is listed with 12 atoms in its primitive cell. On its own mesh of k-points, that structure's gap is zero in r²SCAN. The Materials Project or the COD lists a sample in that space group.", "No lower state came from starting with parallel or opposed spins."]}, "run_times": {"relaxation_and_ground_state": ["The learned potential PET-MAD, first guess at the structure, which DFT may not use (6 atoms): 8 s on 4 vCPUs (AMD EPYC).", "r²SCAN single point, 10 runs: from 6 s (6 atoms, 400 k-points, light settings) to 29 s (12 atoms, 160 k-points, spin-polarised, light settings) on 4 vCPUs (Intel Xeon), summing to 1.9 min.", "r²SCAN single point, 3 runs (12 atoms, 200 k-points, spin-polarised, light settings): 13 to 19 s each on 16 vCPUs (Intel Xeon), summing to 51 s.", "r²SCAN relaxation (6 atoms, 384 k-points, 9 steps): 34 s on 4 vCPUs (Intel Xeon).", "r²SCAN relaxation (6 atoms, 972 k-points, 10 steps): 20 s on 16 vCPUs (Intel Xeon).", "r²SCAN single point with band energies (6 atoms, 512 k-points, bands at 327 k-points): 8 s on 16 vCPUs (Intel Xeon).", "Together these used 31 vCPU-minutes."]}}